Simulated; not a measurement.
{"fragment": "Ti(NH)I2", "formula": "TiHNI2", "face": "TiN(100)", "about": "Part of a network of reactions for the thermal atomic layer deposition of TiN on itself. The slab was cut from the crystal at rev-vdW-DF2's lattice (a = 4.230 Å), and is 6.4 Å thick, with its lowest 50% of atoms held and N and Ti outermost. In rev-vdW-DF2 it had the lowest surface energy of 6 endings with the film's own formula, of 6 low-index faces that aren't polar, each in its smallest cell. In rev-vdW-DF2's tests of this slab with Cl, CO and an adatom, a finer k-mesh than the energies' moved an energy of adsorption by up to 0.03 eV (1.4%), a wider cell (where the site was the same) by 0.010 eV (0.5%), and more held layers by 0.12 eV (6.2%), where the percentages are of those energies' mean size. Its low work function can bring the program's warning of density in the vacuum, but 7.5 Å more vacuum moved the energies of NH₃, NH₂ and Br by under 0.001 eV (0.1% of their binding). Vibrations are taken on a rigid slab, so by the reduced mass the stretch of a bond to one of its N, other than H's, can be a quarter or more too low.", "method": "Plane-wave PAW DFT. rev-vdW-DF2 made the structures and vibrations, from starts that learned potentials proposed, and r²SCAN+rVV10, optB88-vdW and RPBE are single points on those structures. optB88-vdW is close kin to rev-vdW-DF2, so their agreement shows little, and RPBE has no dispersion, so it binds large fragments too weakly. A star marks what is adsorbed. Each fragment is alone in its cell on a clean face, where a film that grows is crowded and rough. Energies are electronic, with no zero-point energy unless they say so. The slab is Ti48N48, with its lowest 48 atoms held, in a cell of 1.07 nm² by 22.5 Å, with a dipole correction. Its k-mesh is 2×2 shifted for structures and 3×3 for energies, which are extrapolated from a Gaussian smearing of 0.2 eV. Each energy had a search for lower electronic states. rev-vdW-DF2's also tested for a magnet, and the other methods have spin only where it found one. Free molecules and solids were relaxed in rev-vdW-DF2 too, in cells and meshes of their own, and each method has one cutoff for them and the slab. Atoms count as bonded within 1.22 times the sum of their covalent radii plus 0.1 Å, and hollows of different stacking aren't told apart. Wavenumbers are with the slab held still, so by the reduced mass the stretch of a bond to one of its atoms is too low, by up to about half where that atom is much the lighter.", "search": "The learned potential PET-MAD relaxed 112 starts, which were made by docking it at random sites. It then tried 64 changes to the lowest. Another learned potential relaxed 144 more starts. DFT relaxed 2 of the proposed structures.", "known_errors": ["Against 9 binding energies of H, O and small molecules on Ru, Rh and Ir, derived from measurements, the mean absolute error was 0.33 eV (29% of the mean size) in rev-vdW-DF2, 0.49 (43%) in r²SCAN+rVV10, 0.33 (29%) in optB88-vdW and 0.29 (25%) in RPBE. In rev-vdW-DF2, all of them were too strong. RPBE's error is mostly that of NH₃ and two alkanes, which it binds too weakly or not at all. In rev-vdW-DF2, 7 differences between them of over 0.2 eV (0.61 on average) were 25% off, and 100% had the right sign. So rev-vdW-DF2 missed our pass mark (0.2 eV and 25%, with differences under 50% off and 85% right in sign). Trends between faces are barely tested. No measured case had a halogen, a precursor or a large ligand, or was on Mo or a compound.", "In all 26 whole reactions that were checked against tabulated enthalpies (of metal halides, carbonyls and RuO₄), all four methods put the way from the gaseous precursor to the film too far uphill, by a mean 1.6 to 1.9 eV a molecule (47% to 57% of the mean size). Their spread doesn't show this error, and how it's shared among the steps is unknown.", "A random 75 early fragments were searched again, about three times as hard and from another seed. In rev-vdW-DF2 that found a state over 0.1 eV lower (3% of a mean formation energy) in 6 of them, by at most 0.8 eV. The larger ones among them had had about 50 to 65 starts on PET-MAD, where later ones have 112."], "formation_energy_eV": {"reaction": "Ti(solid) + 2 HI(g) + NH3(g) → Ti(NH)I2* + 2 H2(g)", "rev-vdW-DF2": -5.14, "r²SCAN+rVV10": -5.65, "optB88-vdW": -5.48, "RPBE": -3.77, "range": "1.88 eV, 38% of their mean size (0.51 eV without RPBE)", "signs": "agree"}, "in_rev-vdW-DF2": {"bonded": "Ti to 1 N and 4 Ti; I to 1 Ti (×2); N to 1 Ti", "bonds_to_the_slab_Å": {"Ti1–N(s)": [1.98], "Ti1–Ti(s)": [2.8, 3.09, 3.1, 3.32], "I2–Ti(s)": [3.09], "I3–Ti(s)": [3.09], "N4–Ti(s)": [2.04]}, "own_bonds_Å": {"Ti1–I2": 2.68, "Ti1–I3": 2.68, "Ti1–N4": 1.8, "N4–H5": 1.02}, "bader_charge_e": -0.45, "bader_charges_e": {"Ti1": 1.61, "I2": -0.58, "I3": -0.58, "N4": -1.26, "H5": 0.37}, "work_function_eV": {"clean": 3.17, "with_it": 3.92}, "d_band_centre_of_the_bonded_atoms_when_clean_eV": 0.79, "largest_move_of_a_slab_atom_Å": 0.2, "wavenumbers_cm-1": "28 35 51 61 69 103 161 200 290 310 373 412 539 752 3415", "structure_Å": "Ti1 0.00 0.00 2.09; I2 -2.51 0.24 2.99; I3 2.23 1.17 2.99; N4 0.35 -1.76 2.07; H5 0.49 -2.50 2.77; Ti(s) 0.37 -1.87 0.04; Ti(s) -0.48 2.42 -0.14; Ti(s) 2.10 0.73 -0.06; Ti(s) -2.22 -0.14 -0.06; N(s) -0.05 0.27 0.13"}, "run_times": ["a search for a fragment's poses with the learned potential PET-MAD (101 atoms): 468 s on 16 vCPUs (AMD EPYC).", "relaxations with a learned potential, and not DFT (101 atoms): 20 s on one shared H100.", "rev-vdW-DF2 relaxation of a slab, 3 runs (96 to 101 atoms): 72 to 189 s each on 16 vCPUs (AMD EPYC, Intel Xeon).", "rev-vdW-DF2 single point on a slab, with a search for lower electronic states, 3 runs (96 to 101 atoms): 50 to 317 s each on 16 vCPUs (AMD EPYC, Intel Xeon).", "r²SCAN+rVV10 single point on a slab, with a search for lower electronic states, 2 runs (96 to 101 atoms): 131 to 452 s each on 16 vCPUs (AMD EPYC, Intel Xeon).", "optB88-vdW single point on a slab, with a search for lower electronic states, 2 runs (96 to 101 atoms): 80 to 105 s each on 16 vCPUs (Intel Xeon).", "RPBE single point on a slab, with a search for lower electronic states, 2 runs (96 to 101 atoms): 42 to 47 s each on 16 vCPUs (AMD EPYC, Intel Xeon).", "rev-vdW-DF2 force constants of an adsorbate by finite differences in the DFT code (101 atoms): 553 s on 16 vCPUs (AMD EPYC)."]}